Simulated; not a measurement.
{"formula": "Sc3ZnN", "space_group": "Cmcm", "property": "relaxed structure and formation energy", "method": {"name": "r²SCAN", "program": "dft", "known_error": "On compounds other than oxides and halides in our tests, it missed measured formation enthalpies by 0.06 eV per atom and volumes by 1.6% on average. Its competing phases and elements may have used any of our builds. Put on one zero, their energies agreed within 0.13 meV per atom in nine of ten, but about one magnetic run in fifty ended in another state."}, "notes": ["A learned potential took the relaxation's first steps, and DFT finished it. No distortion of lower symmetry was looked for, except any that an order of spins or orbitals brings, so the crystal may be unstable against one.", "The hull is built from a list of measured and predicted phases of these elements, in the same method. Most of those were relaxed by a learned potential and then loosely by DFT, which in a few left the potential's cell as it was.", "In our tests the cohesive energies of 22 transition metals missed by 0.4 eV per atom on average, and a compound carries its elements' errors in proportion.", "The states at the Fermi level are averaged over about 0.1 eV.", "A label such as Sc1 counts that element's sites, in the structure's order.", "The formation energy is relative to hcp Sc (ferromagnetic in r²SCAN, unlike the real metal; the moments lower that metal by about 40 meV per Sc atom), hcp Zn and N₂ molecules.", "r²SCAN can give a metal moments that are too large, or that the real one lacks, and can choose the wrong order."], "caution": "Some of these results are doubtful; see the notes after them.", "values": {"formation_energy_eV_per_atom": -1.007, "energy_above_hull_meV_per_atom": 102, "cohesive_energy_eV_per_atom": 4.68, "band_gap_eV": 0.0, "states_at_fermi_level_per_eV_per_atom": 0.63, "unenhanced_sommerfeld_coefficient_mJ_per_K2_per_mol_of_atoms": 1.49, "density_g_per_cm3": 4.21, "volume_Å3_per_atom": 16.91, "magnetic_order": "ferromagnetic", "kind_of_order_is_decided_in_this_method": false, "net_moment_μB_per_formula_unit": 0.78, "dimensions_of_bonding": 3, "is_polar": false, "nearest_neighbours_Å": {"Sc–N": 2.23, "Sc–Zn": 2.83}, "neighbours": {"Sc1": "2 N at 2.27 Å (152° apart), 2 Zn at 2.83 Å and 10 Sc (4 at 3.14, 4 at 3.23 and 2 at 3.27 Å)", "Sc2": "2 N at 2.23 Å (94° apart), 3 Zn (2 at 2.86 and 1 at 2.99 Å) and 10 Sc at 3.03 to 3.55 Å", "Zn": "8 Sc (2 at 2.83, 4 at 2.86 and 2 at 2.99 Å) and 2 Zn at 3.27 Å", "N": "6 Sc (4 at 2.23 and 2 at 2.27 Å) [NSc₆ octahedron, angles 86 to 94°]"}, "lowest_mixture_of_other_formulas": [{"formula": "Sc2Zn", "space_group": "Pnma", "share_of_atoms": 0.48, "formation_energy_eV_per_atom": -0.295, "structure_is_from": "OQMD"}, {"formula": "Sc6N5", "space_group": "C2/m", "share_of_atoms": 0.44, "formation_energy_eV_per_atom": -2.002, "structure_is_from": "Alexandria"}, {"formula": "ScZn", "space_group": "Pm-3m", "share_of_atoms": 0.08, "formation_energy_eV_per_atom": -0.407, "structure_is_from": "the Materials Project"}], "energy_above_that_mixture_meV_per_atom": 48}, "structure": {"cell": {"a": 3.272, "b": 11.718, "c": 8.818}, "sites": [["Sc", "4c", 0, 0.0467, 0.25], ["Sc", "8f", 0, 0.376, 0.0488], ["Zn", "4c", 0, 0.7442, 0.25], ["N", "4a", 0, 0, 0]], "relaxed_in": "r²SCAN", "before_relaxation": {"source": "a calculated one from the Alexandria database", "space_group": "Cmcm", "cell": {"a": 3.302, "b": 11.865, "c": 8.801}, "sites": [["Sc", "4c", 0, 0.0441, 0.25], ["Sc", "8f", 0, 0.3774, 0.0473], ["Zn", "4c", 0, 0.7447, 0.25], ["N", "4a", 0, 0, 0]]}}, "notes_on_the_results": {"notes": ["A rougher run with slight opposed spins ended close enough in energy to parallel spins that those may not be the lowest, so the kind of order isn't decided.", "The crystal lies 102 meV per atom above another structure of this formula, one from OQMD in space group R-3c. That structure has a formation energy of −1.109 eV per atom and 16.7 Å³ per atom, and is listed with 10 atoms in its primitive cell. On its own mesh of k-points, that structure's gap is zero in r²SCAN."]}, "run_times": {"relaxation_and_ground_state": ["The learned potential PET-MAD, first guess at the structure, which DFT may not use (10 atoms): 10 s on 4 vCPUs (AMD EPYC).", "r²SCAN single point, 6 runs (10 atoms): from 14 s (180 k-points, light settings) to 39 s (600 k-points) on 4 vCPUs, summing to 2.9 min.", "r²SCAN single point, 9 runs (spin-polarised): from 10 s to 47 s (both of those: 20 atoms, 96 k-points, light settings) on 16 vCPUs (AMD EPYC), summing to 3.4 min.", "r²SCAN relaxation, 2 runs (10 atoms, 288 k-points): 5 s (5 steps) and 16 s (spin-polarised, 6 steps) on 16 vCPUs (AMD EPYC).", "r²SCAN single point with band energies (10 atoms, 600 k-points, bands at 242 k-points, spin-polarised): 17 s on 16 vCPUs (AMD EPYC).", "Together these used 76 vCPU-minutes."]}}